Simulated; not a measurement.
{"series": "Hf0.5Zr0.5O2, in a cell of 32 formula units, as a (111) film", "what_changes": "the strain", "about": "These values are gathered from the members' own records, and the series may have further members that aren't given here. A pair of members is compared in the methods that have both. The methods disagree on it if two put it in opposite orders, each by more than any stated margin, and it's otherwise too close to tell if one is within that margin. Signs are counted likewise. A percentage is null where the mean size is within the margin. Agreement between methods doesn't show that they're right.", "quantities": [{"quantity": "the monoclinic (P2₁/c) phase's energy over that of the polar phase in the film's named orientation, in meV per formula unit"}, {"quantity": "the tetragonal (P4₂/nmc) phase's energy over that of the polar phase in the film's named orientation, in meV per formula unit"}, {"quantity": "the best-oriented polar phase's energy over that of the polar phase in the film's named orientation, in meV per formula unit"}, {"quantity": "the polar phase's gap, in eV", "methods_and_checks": ["DFT, from structures that the learned potential PET-MAD proposed. Each semilocal functional has its own relaxations, and any other method is a single point on those of r²SCAN+rVV10. A film is a bulk cell, strained from its own composition's stress-free polar phase. The gap counts a defect's level. The nearest checks against measurements follow. The HSE06 gap, against a film of Hf0.5Zr0.5O2: 6% too high on 1 value (mark 10%). This met our marks."], "agreement": {"margin": 0.03, "all methods": {"on_each_pair's_order": {"agree": 4, "disagree": 0, "too_close_to_tell": 17}}}}, {"quantity": "the barrier to uniform reversal by the tetragonal structure, in meV per formula unit"}, {"quantity": "the barrier to uniform reversal across the cation planes, in meV per formula unit"}, {"quantity": "the barrier on the lowest free path found, in meV per formula unit"}, {"quantity": "the polarisation that reverses by the tetragonal structure, in μC/cm²", "methods_and_checks": ["DFT, from structures that the learned potential PET-MAD proposed. Each semilocal functional has its own relaxations, and any other method is a single point on those of r²SCAN+rVV10. A film is a bulk cell, strained from its own composition's stress-free polar phase. The nearest checks against measurements follow, for r²SCAN+rVV10. The polarisation by the tetragonal route, against spontaneous ones inferred from Y-doped HfO2 films: 12% off on 3 values (mark 20%). This met our marks. That polarisation, against √3 times the remanent one of (111) HfO2 films with Ce, Y or Zr: 2.1 times as large on 5 values (mark 20%); the changes are 46% off; 2 of 2 go the right way. This missed our marks. A remanent value counts only the part of a film that is polar and switches."], "agreement": {"margin": 0.3, "all methods": {"on_each_pair's_order": {"agree": 21, "disagree": 0}}}}, {"quantity": "the polarisation that reverses across the cation planes, in μC/cm²", "methods_and_checks": ["DFT, from structures that the learned potential PET-MAD proposed. Each semilocal functional has its own relaxations, and any other method is a single point on those of r²SCAN+rVV10. A film is a bulk cell, strained from its own composition's stress-free polar phase. The nearest checks against measurements follow, for r²SCAN+rVV10. The polarisation by the tetragonal route, against spontaneous ones inferred from Y-doped HfO2 films: 12% off on 3 values (mark 20%). This met our marks. That polarisation, against √3 times the remanent one of (111) HfO2 films with Ce, Y or Zr: 2.1 times as large on 5 values (mark 20%); the changes are 46% off; 2 of 2 go the right way. This missed our marks. A remanent value counts only the part of a film that is polar and switches."], "agreement": {"margin": 0.3, "all methods": {"on_each_pair's_order": {"agree": 21, "disagree": 0}}}}]}